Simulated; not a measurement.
{"material": "HfO2 with In on 12.5% of the cation sites and Nb on 12.5% of the cation sites, stress-free", "series": ["Fluorite oxides with 4 In on cation sites and 4 Nb on cation sites, in a cell of 32 formula units, stress-free: the host changes", "HfO2 with 4 X on cation sites and 4 Nb on cation sites, in a cell of 32 formula units, stress-free: the element X changes", "HfO2 with n In on cation sites and n Nb on cation sites, in a cell of 32 formula units, stress-free: the number n changes"], "method": "Plane-wave PAW DFT in our DFT code, with static nuclei, in a neutral periodic cell of 32 formula units, Hf24In4Nb4O64. Structures were searched with the learned potential PET-MAD, which also proposed the steps, and relaxed on r²SCAN+rVV10's forces at the k-point (¼, ¼, ¼). Values in r²SCAN, PBEsol and LDA are each relaxed again in that functional, on its own lattice, and HSE06's are single points on the r²SCAN+rVV10 structures. Energies, gaps and charges are taken on four k-points that include Γ, after a search for lower electronic states, which also tries spin in the main method, and in the others if the gap is narrow. A gap is between the last filled and the first empty level there, a defect's included. The smooth cutoff is centred at 570 eV, or 510 eV in HSE06. The cell's edges are free and its angles held. The polar phase's long axis is a, its polar and spacer layers alternate along b, and its polar axis is c. Space groups are those of the pure oxides. The starting state was tested for a plateau by relaxing its atoms further, towards 0.001 eV/Å, and then its cell if they moved, and any fall of over 0.5 meV per formula unit was kept. The reversed states and any minimum on a route weren't tested so. The cations are in one fixed quasi-random arrangement. Coordinations are Hoppe's effective ones, with their weighted bond lengths. The dopants' and vacancies' sites aren't searched again in the reversed state, so it can differ in energy. Uniform reversal is a climbing elastic band on which the rows of anions along c are held in step, as is the ions' net shift along a and b. The atoms are otherwise free. A barrier is its top over the starting state. That top wasn't tested for a second unstable direction, so a lower way may lie beside it. The polarisation is half the charge that a reversal moves along c, by Berry phases. Those phases, and the images' and the reversed state's energies, are at (¼, ¼, ¼). The steepest slope is the field along c at which the band's own path would run downhill throughout. Nothing is relaxed in a field, so it only estimates the intrinsic coercive field. Real films switch by nuclei and moving walls, at lower fields. The free path holds no atoms, and its barrier depends on the cell's size. It was searched with PET-MAD, on which its way between the saddles rests. The other methods have only the saddle that is highest in the main one.", "known_errors": ["The checks against measurements give mean differences, for r²SCAN+rVV10 unless another method is named. Our marks were set beforehand. A value's is in brackets, and changes between compositions or stresses have to be within 50% of their size, with 80% going the right way.", "The polarisation by the tetragonal route, against spontaneous ones inferred from Y-doped HfO2 films: 12% off on 3 values (mark 20%). This met our marks.", "That polarisation, against √3 times the remanent one of (111) HfO2 films with Ce, Y or Zr: 2.1 times as large on 5 values (mark 20%); the changes are 46% off; 2 of 2 go the right way. This missed our marks. A remanent value counts only the part of a film that is polar and switches.", "The steepest slope of a uniform reversal's energy against its polarisation, on the route where it's least, against the coercive fields along c of (111) HfO2 films with Ce, Y or Zr: 7.7 times as large on 5 values (mark 50%). This missed our marks. Films switch by nuclei and moving walls.", "Barriers have no measured values. Other dopants weren't checked, nor the effects of vacancies or strain.", "VASP's r²SCAN+rVV10 differs by 4% on 22 barriers (of 74 meV per formula unit on average).", "In undoped crystals, on 24 barriers (of 106 meV per formula unit on average), the differences from the RPA are 5% for r²SCAN+rVV10, 7% for r²SCAN, 5% for PBEsol, 9% for LDA and 12% for HSE06.", "The free path is searched twice, the second time harder, and the lower sound one is kept. ", "Our DFT code warns that the Berry phases' mesh is coarse, but 2×2×4 k-points changed 15 polarisations by 0.3% at most.", "Another quasi-random arrangement of the dopants changed 48 uniform barriers by 11% on average, and 37 meV per formula unit at most."], "doubts": ["Some of these results are doubtful; see the notes after them."], "starting_state": {"r²SCAN+rVV10": {"a_b_c_A": [5.238, 5.008, 5.048], "volume_per_cation_site_A3": 33.1, "by_element": {"In": {"coordination": 6.5, "bond_A": 2.191, "bader_charge_e": 2.03}, "Hf": {"coordination": 6.7, "bond_A": 2.129, "bader_charge_e": 2.73}, "Nb": {"coordination": 6.4, "bond_A": 2.039, "bader_charge_e": 2.88}, "O": {"coordination": 3.3, "bond_A": 2.119, "bader_charge_e": -1.33}}, "mean_anion_shifts_from_fluorite_A": {"tetragonal_along_a": 0.361, "polar_along_c": 0.283, "antipolar_along_c": 0.288}}, "gap_eV": {"r²SCAN+rVV10": 3.47, "HSE06": 4.58}}, "uniform_reversal": {"by the tetragonal structure": {"motion": "The threefold oxygens go back through their fluorite sites, and the same layers end polar.", "barrier_meV_per_formula_unit": {"r²SCAN+rVV10": 66.2, "r²SCAN": 62.0, "PBEsol": 61.3, "LDA": 65.2, "HSE06": 57.9}, "polarisation_uC_per_cm2": {"r²SCAN+rVV10": 53.9, "r²SCAN": 50.9, "PBEsol": 53.7, "LDA": 56.7}, "steepest_slope_as_a_field_there_and_back_MV_per_cm": {"r²SCAN+rVV10": [13.3, 14.0], "r²SCAN": [12.4, 12.9], "PBEsol": [12.9, 13.2], "LDA": [14.0, 14.5]}, "reversed_state's_energy_meV_per_formula_unit": {"r²SCAN+rVV10": -0.3, "r²SCAN": -0.2, "PBEsol": 0.0, "LDA": 0.0}, "r²SCAN+rVV10": {"tetragonal_minimum": "none, so the band may pass by other structures", "anions'_mean_travel_against_the_cations_A": 0.568, "effective_charge_of_an_anion_over_that_travel_e": -1.96, "images": {"charge_switched_uC_per_cm2": [0.0, 7.8, 15.6, 23.4, 31.9, 40.9, 53.9, 66.3, 76.3, 85.0, 92.7, 100.0, 107.7], "energy_meV_per_formula_unit": [0.0, 7.5, 25.7, 46.8, 62.1, 66.1, 64.5, 66.0, 62.3, 46.9, 25.3, 7.3, -0.3], "largest_force_left_eV_per_A": 0.05}}, "top": {"r²SCAN+rVV10": {"a_b_c_A": [5.236, 5.053, 5.044], "volume_per_cation_site_A3": 33.36, "by_element": {"In": {"coordination": 6.0, "bond_A": 2.18, "bader_charge_e": 2.03}, "Hf": {"coordination": 6.3, "bond_A": 2.122, "bader_charge_e": 2.74}, "Nb": {"coordination": 4.9, "bond_A": 1.964, "bader_charge_e": 2.86}, "O": {"coordination": 3.0, "bond_A": 2.104, "bader_charge_e": -1.33}}, "mean_anion_shifts_from_fluorite_A": {"tetragonal_along_a": 0.315, "polar_along_c": 0.063, "antipolar_along_c": 0.061}}, "gap_eV": {"r²SCAN+rVV10": 3.63, "HSE06": 4.73}}}, "with the layers changing roles": {"motion": "The spacer layers turn polar as the polar ones turn into spacers. Halfway is the Pbcn structure, or the tetragonal one where the antipolar shift vanishes.", "barrier_meV_per_formula_unit": {"r²SCAN+rVV10": 57.8, "PBEsol": 55.3, "HSE06": 19.3}, "HSE06_along_the_band": {"about": "The r²SCAN+rVV10 top is image 9, where the start is 0. HSE06 was run on each inner image whose r²SCAN+rVV10 energy over the start is positive and exceeds 80% of HSE06's at that top, and its highest counts as its top. Its own path wasn't relaxed.", "energy_by_image_meV_per_formula_unit": {"2": 15.9, "3": 11.7, "4": -5.6, "5": -27.3, "6": -43.7, "7": -24.8, "8": 0.4, "9": 16.8, "10": 19.3}}, "polarisation_uC_per_cm2": {"r²SCAN+rVV10": 53.8, "r²SCAN": 51.0, "PBEsol": 53.8, "LDA": 56.8}, "steepest_slope_as_a_field_there_and_back_MV_per_cm": {"r²SCAN+rVV10": [12.1, 12.5], "r²SCAN": [17.4, 17.2], "PBEsol": [12.6, 12.9], "LDA": [15.0, 15.4]}, "reversed_state's_energy_meV_per_formula_unit": {"r²SCAN+rVV10": 0.5, "r²SCAN": 0.9, "PBEsol": 0.7, "LDA": 0.4}, "antipolar_shift_near_halfway_A": {"r²SCAN+rVV10": 0.4, "r²SCAN": 0.4, "PBEsol": 0.4, "LDA": 0.39}, "r²SCAN+rVV10": {"anions'_mean_travel_against_the_cations_A": 0.569, "effective_charge_of_an_anion_over_that_travel_e": -1.95, "images": {"charge_switched_uC_per_cm2": [0.0, 10.6, 24.0, 36.6, 43.8, 49.0, 53.0, 57.6, 64.0, 70.9, 84.4, 97.5, 107.7], "energy_meV_per_formula_unit": [0.0, 12.1, 41.9, 55.4, 50.0, 38.0, 30.3, 39.3, 52.7, 57.8, 42.2, 12.2, 0.5], "largest_force_left_eV_per_A": 0.05}}, "top": {"r²SCAN+rVV10": {"a_b_c_A": [5.491, 4.986, 5.104], "volume_per_cation_site_A3": 34.94, "by_element": {"In": {"coordination": 5.9, "bond_A": 2.162, "bader_charge_e": 2.02}, "Hf": {"coordination": 5.8, "bond_A": 2.085, "bader_charge_e": 2.73}, "Nb": {"coordination": 5.4, "bond_A": 1.986, "bader_charge_e": 2.89}, "O": {"coordination": 2.8, "bond_A": 2.077, "bader_charge_e": -1.33}}, "mean_anion_shifts_from_fluorite_A": {"tetragonal_along_a": 0.476, "polar_along_c": -0.103, "antipolar_along_c": 0.303}}, "gap_eV": {"r²SCAN+rVV10": 3.85, "HSE06": 4.95}}}, "across the cation planes": {"motion": "The threefold oxygens go on through a plane of cations, by the Pbcm structure. That moves charge the opposite way to the other two routes.", "barrier_meV_per_formula_unit": {"r²SCAN+rVV10": 146.9, "r²SCAN": 158.7, "PBEsol": 146.9, "LDA": 145.2, "HSE06": 172.7}, "polarisation_uC_per_cm2": {"r²SCAN+rVV10": 68.1, "r²SCAN": 70.2, "PBEsol": 68.2, "LDA": 67.5}, "steepest_slope_as_a_field_there_and_back_MV_per_cm": {"r²SCAN+rVV10": [17.4, 16.2], "r²SCAN": [18.4, 17.0], "PBEsol": [18.0, 16.5], "LDA": [18.2, 16.7]}, "reversed_state's_energy_meV_per_formula_unit": {"r²SCAN+rVV10": 2.7, "r²SCAN": 3.1, "PBEsol": 3.0, "LDA": 2.5}, "r²SCAN+rVV10": {"anions'_mean_travel_against_the_cations_A": 0.693, "effective_charge_of_an_anion_over_that_travel_e": -2.03, "images": {"charge_switched_uC_per_cm2": [0.0, 8.1, 19.0, 32.8, 49.0, 68.0, 85.6, 102.2, 116.8, 128.1, 136.3], "energy_meV_per_formula_unit": [0.0, 8.9, 40.1, 89.0, 130.9, 146.7, 132.3, 91.5, 43.7, 11.8, 2.7], "largest_force_left_eV_per_A": 0.04}}, "top": {"r²SCAN+rVV10": {"a_b_c_A": [5.246, 4.955, 4.989], "volume_per_cation_site_A3": 32.42, "by_element": {"In": {"coordination": 5.9, "bond_A": 2.16, "bader_charge_e": 2.02}, "Hf": {"coordination": 6.3, "bond_A": 2.121, "bader_charge_e": 2.72}, "Nb": {"coordination": 5.9, "bond_A": 2.01, "bader_charge_e": 2.86}, "O": {"coordination": 3.1, "bond_A": 2.095, "bader_charge_e": -1.32}}, "mean_anion_shifts_from_fluorite_A": {"tetragonal_along_a": 0.365, "polar_along_c": 0.621, "antipolar_along_c": 0.62}}, "gap_eV": {"r²SCAN+rVV10": 3.54, "HSE06": 4.61}}}}, "easiest_uniform_route": {"r²SCAN+rVV10": "with the layers changing roles", "PBEsol": "with the layers changing roles", "LDA": "by the tetragonal structure", "HSE06": "with the layers changing roles"}, "lowest_free_path_found": {"search": "PET-MAD relaxed 14 paths, towards 3 reversed states. The one that was kept, by its r²SCAN+rVV10 top, began as the route with the layers changing roles, taken as a moving front. It has 2 high summits in PET-MAD, of which r²SCAN+rVV10 refined 1.", "barrier_meV_per_formula_unit": {"r²SCAN+rVV10": 50.8, "r²SCAN": 27.8, "PBEsol": 47.6, "HSE06": 8.4}, "PET-MAD": {"deepest_well_on_the_way_under_both_polar_states_meV_per_formula_unit": 17}, "r²SCAN+rVV10": {"barrier_eV_per_cell": 1.63, "barrier_over_the_lowest_uniform_one": 0.88, "rows_of_oxygen_at_the_top": {"under a fifth of the way": 0, "on their way": 15, "over four fifths of the way": 1}}, "top": {"r²SCAN+rVV10": {"a_b_c_A": [5.49, 4.983, 5.111], "volume_per_cation_site_A3": 34.96, "by_element": {"In": {"coordination": 5.7, "bond_A": 2.159, "bader_charge_e": 2.02}, "Hf": {"coordination": 5.9, "bond_A": 2.089, "bader_charge_e": 2.73}, "Nb": {"coordination": 5.4, "bond_A": 1.978, "bader_charge_e": 2.89}, "O": {"coordination": 2.9, "bond_A": 2.078, "bader_charge_e": -1.33}}, "mean_anion_shifts_from_fluorite_A": {"tetragonal_along_a": 0.475, "polar_along_c": -0.098, "antipolar_along_c": 0.3}}, "gap_eV": {"r²SCAN+rVV10": 3.83, "HSE06": 4.93}}}, "changes": {"from": "HfO2, stress-free", "the barrier to uniform reversal by the tetragonal structure, in meV per formula unit": {"r²SCAN+rVV10": -19.4, "r²SCAN": -22.6, "PBEsol": -18.5, "LDA": -13.7, "HSE06": -22.3, "methods_agree_on_the_sign": "yes"}, "the barrier to uniform reversal with the layers changing roles, in meV per formula unit": {"HSE06": -32.7, "methods_agree_on_the_sign": "yes"}, "the barrier to uniform reversal across the cation planes, in meV per formula unit": {"r²SCAN+rVV10": -20.8, "r²SCAN": -23.3, "PBEsol": -23.6, "LDA": -21.0, "HSE06": -27.4, "methods_agree_on_the_sign": "yes"}, "the barrier on the lowest free path found, in meV per formula unit": {"r²SCAN+rVV10": -10.1, "r²SCAN": -37.6, "PBEsol": -12.4, "methods_agree_on_the_sign": "yes among these, but there is no value in LDA", "note": "The two paths lead to different reversed states, by different routes, which the methods can rank differently."}, "the polarisation that reverses by the tetragonal structure, in μC/cm²": {"r²SCAN+rVV10": 0.0, "r²SCAN": -1.3, "PBEsol": -0.7, "LDA": -0.2, "methods_agree_on_the_sign": "too close to tell"}, "the polarisation that reverses across the cation planes, in μC/cm²": {"r²SCAN+rVV10": -0.1, "r²SCAN": 0.9, "PBEsol": 0.5, "LDA": 0.1, "methods_agree_on_the_sign": "too close to tell"}}, "r²SCAN+rVV10_structure_at_the_top_with_the_layers_changing_roles": {"cell_A": [[10.982, 0.0, 0.0], [0.0, 9.973, 0.0], [0.0, 0.0, 10.209]], "fractional_positions": {"In": "0.0164 0.9965 0.0280; 0.4762 0.2549 0.2780; 0.5214 0.4982 0.5245; 0.7720 0.7560 0.0260", "Hf": "0.0245 0.9964 0.5252; 0.9788 0.2505 0.2754; 0.9762 0.2514 0.7761; 0.0266 0.4940 0.0262; 0.0230 0.4985 0.5237; 0.9825 0.7506 0.2675; 0.9763 0.7589 0.7795; 0.2284 0.9996 0.2732; 0.2217 0.9951 0.7798; 0.2724 0.2515 0.0246; 0.2748 0.2512 0.5275; 0.2252 0.5003 0.7733; 0.2654 0.7548 0.0295; 0.2768 0.7574 0.5288; 0.5162 0.9976 0.0264; 0.5272 0.9989 0.5224; 0.4755 0.2518 0.7734; 0.5224 0.4971 0.0260; 0.4791 0.7527 0.2696; 0.7253 0.9999 0.2690; 0.7281 0.9915 0.7862; 0.7709 0.2573 0.0265; 0.7714 0.2460 0.5222; 0.7796 0.7530 0.5230", "Nb": "0.2335 0.4912 0.2827; 0.4774 0.7574 0.7800; 0.7244 0.4992 0.2722; 0.7290 0.4975 0.7670", "O": "0.1734 0.1107 0.1151; 0.0750 0.1040 0.3607; 0.1766 0.1032 0.6121; 0.0736 0.1080 0.8566; 0.0940 0.3746 0.1741; 0.1619 0.3735 0.4150; 0.0881 0.3749 0.6680; 0.1630 0.3768 0.9198; 0.1831 0.5993 0.1211; 0.0778 0.6002 0.3575; 0.1805 0.6038 0.6060; 0.0725 0.6067 0.8630; 0.1032 0.8632 0.1708; 0.1684 0.8798 0.4252; 0.0901 0.8714 0.6702; 0.1495 0.8648 0.9163; 0.4223 0.1469 0.1076; 0.3263 0.1374 0.3685; 0.4288 0.1460 0.6080; 0.3228 0.1423 0.8618; 0.3359 0.3898 0.1673; 0.3957 0.3870 0.4166; 0.3364 0.3710 0.6771; 0.4154 0.3726 0.9235; 0.4282 0.6503 0.1028; 0.3194 0.6414 0.3541; 0.4290 0.6538 0.6227; 0.3218 0.6489 0.8603; 0.3457 0.8814 0.1649; 0.4180 0.8662 0.4230; 0.3405 0.8782 0.6733; 0.4016 0.8764 0.9133; 0.6745 0.1029 0.1026; 0.5845 0.1106 0.3686; 0.6797 0.0983 0.6161; 0.5726 0.1049 0.8618; 0.5977 0.3717 0.1644; 0.6710 0.3812 0.4134; 0.5936 0.3723 0.6745; 0.6679 0.3929 0.9169; 0.6745 0.6027 0.1184; 0.5770 0.6058 0.3523; 0.6827 0.6056 0.6168; 0.5657 0.6098 0.8532; 0.5884 0.8793 0.1726; 0.6682 0.8751 0.4209; 0.5836 0.8683 0.6730; 0.6411 0.8633 0.9150; 0.9175 0.1535 0.1124; 0.8286 0.1386 0.3630; 0.9259 0.1467 0.6093; 0.8174 0.1528 0.8580; 0.8387 0.3869 0.1737; 0.9161 0.3677 0.4242; 0.8352 0.3818 0.6693; 0.9131 0.3749 0.9219; 0.9315 0.6436 0.1065; 0.8249 0.6286 0.3594; 0.9312 0.6450 0.6136; 0.8178 0.6335 0.8506; 0.8448 0.8754 0.1809; 0.9222 0.8597 0.4259; 0.8379 0.8752 0.6678; 0.8911 0.8870 0.9096"}}, "notes_on_the_results": {"doubts": ["In LDA no saddle was found near the free path's top, so it has no value there.", "On the free path HSE06 has only a point at the r²SCAN+rVV10 top, and is much lower there. Its own top may lie elsewhere on that path and be higher.", "The free path's top lies at 0.80 eV a cell in PET-MAD and 1.63 in r²SCAN+rVV10, where an atom has moved 0.16 Å from the path. So the search is a poor guide here, and it wasn't tested that this saddle still joins the two states."]}, "run_times": ["tighter r²SCAN+rVV10 relaxations of the phases in our DFT code, 13 runs (96 atoms): 67 to 398 s each on 8 vCPUs (AMD EPYC, Intel Xeon).", "one route's r²SCAN+rVV10 relaxations and elastic bands in our DFT code, with starts and steps from PET-MAD, 3 runs (96 atoms): 902 to 1,620 s each on 8 vCPUs (AMD EPYC, Intel Xeon).", "a search for paths with PET-MAD, and its r²SCAN+rVV10 saddles in our DFT code, 2 runs (96 atoms): 1,155 to 3,256 s each on 8 vCPUs (Intel Xeon).", "r²SCAN+rVV10 single points in our DFT code, with a search for lower electronic states and Bader charges (96 atoms): 2,658 s on 8 vCPUs (AMD EPYC).", "the phases, bands and saddle relaxed again in r²SCAN, in our DFT code, with steps from PET-MAD (96 atoms): 2,819 s on 8 vCPUs (Intel Xeon).", "tighter r²SCAN relaxations of the phases in our DFT code (96 atoms): 306 s on 8 vCPUs (AMD EPYC).", "r²SCAN single points in our DFT code, with a search for lower electronic states (96 atoms): 781 s on 8 vCPUs (AMD EPYC).", "the phases, bands and saddle relaxed again in PBEsol, in our DFT code, with steps from PET-MAD (96 atoms): 1,702 s on 8 vCPUs (AMD EPYC).", "tighter PBEsol relaxations of the phases in our DFT code (96 atoms): 488 s on 8 vCPUs (Intel Xeon).", "PBEsol single points in our DFT code, with a search for lower electronic states (96 atoms): 492 s on 8 vCPUs (Intel Xeon).", "the phases, bands and saddle relaxed again in LDA, in our DFT code, with steps from PET-MAD (96 atoms): 1,994 s on 8 vCPUs (AMD EPYC).", "tighter LDA relaxations of the phases in our DFT code (96 atoms): 585 s on 8 vCPUs (Intel Xeon).", "LDA single points in our DFT code, with a search for lower electronic states (96 atoms): 314 s on 8 vCPUs (Intel Xeon).", "HSE06 single points in our DFT code, with a search for lower electronic states (96 atoms): 7,329 s on 16 vCPUs (Intel Xeon).", "r²SCAN+rVV10 single points in our DFT code, with a search for lower electronic states and Berry phases (96 atoms): 3,903 s on 8 vCPUs (Intel Xeon).", "r²SCAN single points in our DFT code, with a search for lower electronic states and Berry phases (96 atoms): 3,225 s on 8 vCPUs (Intel Xeon).", "PBEsol single points in our DFT code, with a search for lower electronic states and Berry phases (96 atoms): 841 s on 8 vCPUs (Intel Xeon).", "LDA single points in our DFT code, with a search for lower electronic states and Berry phases (96 atoms): 510 s on 8 vCPUs (AMD EPYC).", "r²SCAN+rVV10 single points in our DFT code, with a search for lower electronic states, 2 runs (96 atoms): 236 to 296 s each on 16 vCPUs (Intel Xeon Platinum 8375C, Intel Xeon Platinum 8488C).", "HSE06 single points in our DFT code, with a search for lower electronic states (96 atoms): 83 s on one H100."]}